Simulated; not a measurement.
{"formula": "NiCoSe4", "space_group": "P2/m", "property": "magnetic ground state among collinear orders", "method": {"name": "r²SCAN+rVV10", "program": "dft", "known_error": "On metals of V to Ni other than oxides and halides in our tests, it told rightly whether a magnet has a net moment or is an antiferromagnet in 82 of 96, made strong magnets' net moments 14% too large on average, and gave moments to 13 of 22 that have no magnetic order. Its competing phases and elements may have used any of our builds. Put on one zero, their energies agreed within 0.13 meV per atom in nine of ten, but about one magnetic run in fifty ended in another state."}, "values": {"magnetic_order": "none", "kind_of_order_is_decided_in_this_method": true, "net_moment_μB_per_formula_unit": 0.0}, "structure": {"cell": {"a": 4.989, "b": 3.527, "c": 6.094, "beta": 91.57}, "sites": [["Ni", "1a", 0, 0, 0], ["Co", "1f", 0, 0.5, 0.5], ["Se", "2m", 0.2474, 0, 0.3461], ["Se", "2n", 0.2384, 0.5, 0.837]], "relaxed_in": "r²SCAN+rVV10", "starting_structure": "a calculated one from the Alexandria database"}, "ground_state": {"method": "r²SCAN+rVV10", "program": "dft", "energy_above_hull_meV_per_atom": 10}, "notes_on_the_results": {"notes": ["No lower state came from starting with parallel or opposed spins."]}}